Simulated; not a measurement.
{"material": "amorphous Si₆₃H₂₇C₁₀ at 2.323 g/cm³", "family": "covalent amorphous films", "design": {"base": "Si", "second": "C", "second_percent": 10, "third": "H", "third_percent": 27, "fourth": null, "fourth_percent": 0, "packing": 104}, "nominal_atomic_percent": {"C": 10.0, "H": 27.0, "Si": 63.0}, "method": "One cell of this glass, which learned potentials quenched from the melt and DFT then relaxed. One cell's values scatter about the glass's. Springs hindered gas molecules from forming while it was hot, and where there is Si they also hinder any O from bonding to C or H. The density is an input. So fast a quench leaves far more dangling bonds than a real film has, and the composition may really crystallise or unmix. VASP then calculated the cells in r²SCAN+rVV10 at one k-point, without spin. A cell counts as relaxed if no force is over 0.15 eV/Å. A learned potential proposes how the ions follow a strain or a field, and directions in which it slides are pinned. That can leave one cell's modulus a fifth too high. The moduli are Voigt's averages, an upper bound. Neighbours are counted within 0.4 Å of the sum of their covalent radii but not across four-membered rings, and their means are over the atoms other than hydrogen. The mean bond length averages each kind of bond's median, and leaves out bonds to hydrogen. The formation energy is from the elements' crystals and molecules, whose runs had their own cutoff and k-meshes, with no correction. The electrons' responses are plain r²SCAN's. The spectrum is of independent electrons on a finer mesh, with the empty bands raised by HSE06's shift. The index is at 633 nm, from ε∞ in a finite field, with that spectrum's dispersion. A defect's absorption can pull a cell's index below √ε∞.", "check_against_measurements": {"summary": "Against measurements on deposited films, at their measured densities, this method's mean error, and its root-mean-square error in a change, were: Young's modulus 15% high and 31% (9 cases, and 4 with no value); index 31% high and 76% (10 cases, and 7 with no value); dielectric constant κ 4% low and 23% (13 cases, and 1 with no value). Over amorphous materials of all sorts, they were 1% high and 2% for 50 bond lengths, and 1% high and 13% for 53 coordination numbers. The index did no better than predicting no change. No formation energy or thermal conductivity was compared.", "properties": {"Young's modulus": {"bar": "missed, with an error in a change of 31%, against a bar of 22% and 143% for predicting no change", "least_change_taken_as_resolved": "37%"}, "dielectric constant κ": {"bar": "missed, with an error in a change of 23%, against a bar of 15% and 40% for predicting no change", "least_change_taken_as_resolved": "27%"}, "mean bond length": {"bar": "missed, with an error in a change of 2.7% among films, against a bar of 2% and 22% for predicting no change", "least_change_taken_as_resolved": "4%"}, "mean coordination number": {"bar": "missed, with an error in a change of 13% (15% among films), against a bar of 10% and 69% for predicting no change", "least_change_taken_as_resolved": "17%"}}, "failed": {"refractive index": "an error in a change of 76%, against a bar of 3.5% and 18% for predicting no change"}}, "caution": "Some of these results are doubtful; see the notes after them.", "atoms_in_the_cell": {"C": 13, "H": 34, "Si": 79}, "density_g_per_cm3": 2.323, "youngs_modulus_gpa": 109.354, "mean_coordination": 3.989, "mean_bond_length_angstrom": 2.26, "formation_energy_ev_per_atom": 0.18, "pressure_gpa": 5.339, "bulk_modulus_gpa": 80.143, "shear_modulus_gpa": 42.965, "hse06_gap_between_levels_at_gamma_ev": 0.54, "failures": ["It gave no response to a field. Its ε∞ was very uneven or far too large, as a level in the gap can make it, and is left out."], "structure_from_the_learned_potential": {"cubic_cell_side_angstrom": 11.986, "positions_angstrom": {"C": [[1.416, 5.075, 0.955], [4.879, 5.114, 0.845], [5.875, 1.424, 9.212], [10.945, 4.895, 1.633], [7.329, 1.718, 9.442], [11.386, 6.402, 11.071], [8.688, 5.221, 11.633], [1.302, 8.143, 0.473], [2.447, 6.288, 10.4], [0.208, 4.179, 1.118], [8.947, 1.968, 11.355], [9.035, 4.924, 10.176], [7.528, 2.032, 10.906]], "H": [[8.634, 3.987, 9.81], [2.851, 7.253, 10.105], [4.456, 4.036, 9.475], [6.984, 1.267, 11.463], [9.211, 7.9, 10.299], [11.506, 3.815, 10.45], [9.073, 2.234, 0.417], [3.284, 5.696, 10.75], [10.169, 4.135, 1.759], [1.705, 5.484, 1.929], [8.575, 5.665, 9.517], [0.462, 3.358, 1.794], [9.43, 2.816, 2.626], [4.312, 4.788, 11.965], [8.531, 4.302, 0.211], [6.614, 4.872, 9.69], [7.337, 5.296, 2.058], [11.21, 7.368, 10.575], [7.064, 2.99, 11.146], [2.265, 4.475, 0.63], [5.879, 4.694, 0.749], [11.981, 3.669, 0.183], [7.754, 5.784, 11.699], [2.757, 8.112, 6.156], [5.171, 2.624, 11.881], [4.42, 4.683, 1.736], [2.573, 3.675, 10.722], [5.641, 0.617, 9.912], [9.288, 0.94, 11.233], [2.068, 5.79, 9.508], [7.952, 0.866, 9.154], [5.267, 2.269, 9.535], [9.597, 2.608, 10.769], [7.667, 2.553, 8.826]], "Si": [[5.961, 11.97, 3.98], [11.027, 0.146, 7.503], [1.121, 11.045, 7.784], [1.713, 0.492, 4.779], [6.796, 9.974, 0.447], [9.344, 5.476, 6.619], [3.561, 5.561, 4.603], [2.991, 8.191, 1.348], [6.059, 7.616, 3.066], [5.25, 0.732, 7.596], [11.405, 5.568, 7.641], [6.16, 7.364, 6.378], [9.085, 10.108, 0.394], [11.08, 0.772, 1.627], [0.228, 3.598, 6.757], [6.171, 8.014, 11.282], [4.642, 6.857, 8.066], [5.314, 9.878, 10.223], [10.849, 5.163, 9.829], [4.744, 11.481, 11.838], [2.746, 7.488, 3.573], [2.41, 3.548, 7.527], [1.016, 7.209, 7.335], [1.517, 8.982, 8.845], [9.761, 10.517, 8.615], [9.233, 5.971, 4.366], [5.116, 1.568, 0.919], [10.755, 10.454, 10.758], [2.629, 3.539, 3.952], [6.24, 3.873, 6.68], [11.231, 5.459, 3.391], [11.821, 8.442, 5.757], [5.024, 6.972, 1.003], [0.021, 1.647, 3.655], [8.681, 1.69, 5.355], [1.976, 11.933, 1.794], [3.663, 11.91, 3.623], [0.102, 10.765, 2.424], [3.198, 0.586, 10.305], [0.008, 8.582, 1.792], [3.114, 9.183, 5.118], [10.697, 0.639, 5.247], [6.993, 1.056, 2.216], [10.633, 2.363, 7.951], [10.127, 6.132, 0.463], [6.523, 10.872, 7.195], [10.252, 10.919, 3.815], [9.778, 8.851, 6.908], [0.419, 7.413, 3.742], [11.92, 2.341, 9.849], [3.302, 11.626, 8.243], [8.174, 7.242, 7.488], [5.847, 5.591, 4.921], [7.46, 10.187, 9.156], [9.017, 11.786, 2.013], [8.577, 3.325, 6.973], [3.09, 2.175, 5.78], [7.859, 7.956, 9.666], [2.248, 2.657, 9.699], [5.909, 9.906, 2.662], [7.465, 4.822, 3.462], [7.684, 11.554, 5.41], [3.807, 10.333, 1.669], [11.597, 0.619, 11.349], [5.383, 1.919, 5.644], [8.129, 2.654, 3.348], [0.939, 9.387, 11.081], [9.704, 8.169, 1.488], [3.274, 1.867, 2.325], [0.367, 3.764, 4.429], [2.891, 5.816, 6.883], [1.189, 10.367, 5.589], [5.026, 9.376, 6.377], [1.629, 11.548, 11.535], [3.867, 9.23, 8.481], [5.483, 4.816, 8.742], [8.826, 9.602, 4.946], [1.145, 6.45, 11.711], [8.379, 7.917, 3.409]]}}, "structure_relaxed_by_dft": {"cubic_cell_side_angstrom": 11.986, "positions_angstrom": {"C": [[1.404, 5.087, 0.988], [4.901, 5.125, 0.858], [5.881, 1.407, 9.16], [10.932, 4.905, 1.636], [7.344, 1.677, 9.398], [11.369, 6.359, 11.064], [8.663, 5.193, 11.635], [1.282, 8.142, 0.472], [2.44, 6.281, 10.408], [0.199, 4.178, 1.135], [8.939, 1.932, 11.351], [9.029, 4.853, 10.183], [7.53, 1.979, 10.865]], "H": [[8.621, 3.912, 9.831], [2.826, 7.256, 10.098], [4.414, 3.955, 9.551], [6.982, 1.205, 11.416], [9.232, 7.877, 10.35], [11.573, 3.8, 10.489], [9.028, 2.205, 0.419], [3.294, 5.715, 10.777], [10.15, 4.15, 1.792], [1.651, 5.524, 1.967], [8.582, 5.597, 9.511], [0.443, 3.366, 1.833], [9.436, 2.838, 2.597], [4.303, 4.768, 0.018], [8.493, 4.286, 0.236], [6.577, 4.744, 9.826], [7.325, 5.375, 2.117], [11.204, 7.305, 10.52], [7.054, 2.936, 11.101], [2.279, 4.497, 0.701], [5.906, 4.714, 0.734], [0.002, 3.657, 0.195], [7.727, 5.761, 11.674], [2.71, 8.064, 6.189], [5.188, 2.654, 11.834], [4.483, 4.713, 1.783], [2.423, 3.733, 10.766], [5.634, 0.581, 9.84], [9.297, 0.904, 11.239], [2.078, 5.76, 9.518], [7.973, 0.832, 9.085], [5.291, 2.252, 9.523], [9.599, 2.578, 10.78], [7.673, 2.534, 8.8]], "Si": [[6.012, 11.94, 3.919], [11.011, 0.159, 7.478], [1.104, 11.081, 7.806], [1.772, 0.503, 4.762], [6.794, 9.935, 0.403], [9.372, 5.522, 6.631], [3.609, 5.59, 4.634], [2.992, 8.205, 1.336], [6.003, 7.661, 3.05], [5.234, 0.765, 7.522], [11.437, 5.575, 7.65], [6.131, 7.334, 6.435], [9.085, 10.12, 0.378], [11.067, 0.757, 1.651], [0.253, 3.615, 6.737], [6.117, 8.007, 11.185], [4.694, 6.837, 8.211], [5.313, 9.904, 10.172], [10.844, 5.097, 9.829], [4.777, 11.509, 11.819], [2.768, 7.494, 3.562], [2.432, 3.541, 7.523], [1.039, 7.227, 7.372], [1.528, 9.009, 8.855], [9.736, 10.535, 8.599], [9.235, 6.014, 4.379], [5.134, 1.599, 0.879], [10.735, 10.466, 10.74], [2.66, 3.574, 3.954], [6.244, 3.821, 6.796], [11.222, 5.475, 3.398], [11.833, 8.455, 5.786], [5.039, 6.995, 0.974], [0.014, 1.65, 3.691], [8.635, 1.725, 5.331], [2.019, 11.933, 1.808], [3.724, 11.984, 3.6], [0.129, 10.778, 2.451], [3.194, 0.609, 10.305], [0.003, 8.592, 1.806], [3.071, 9.132, 5.161], [10.641, 0.628, 5.222], [7.003, 1.095, 2.195], [10.641, 2.395, 7.915], [10.101, 6.128, 0.454], [6.481, 10.869, 7.116], [10.227, 10.907, 3.786], [9.783, 8.839, 6.907], [0.418, 7.426, 3.767], [11.924, 2.328, 9.827], [3.274, 11.709, 8.213], [8.159, 7.244, 7.509], [5.887, 5.505, 5.068], [7.442, 10.151, 9.074], [8.99, 11.789, 1.988], [8.608, 3.361, 6.951], [3.171, 2.208, 5.762], [7.892, 7.943, 9.686], [2.262, 2.687, 9.725], [5.928, 9.927, 2.615], [7.452, 4.855, 3.504], [7.697, 11.563, 5.374], [3.84, 10.348, 1.63], [11.601, 0.623, 11.374], [5.479, 1.951, 5.576], [8.137, 2.7, 3.325], [0.913, 9.4, 11.079], [9.695, 8.18, 1.489], [3.279, 1.906, 2.295], [0.394, 3.784, 4.411], [2.943, 5.831, 6.945], [1.189, 10.396, 5.609], [5.022, 9.338, 6.324], [1.633, 11.556, 11.545], [3.833, 9.384, 8.386], [5.458, 4.754, 8.846], [8.819, 9.586, 4.935], [1.125, 6.441, 11.712], [8.324, 7.929, 3.391]]}}, "notes_on_the_results": {"known_limit": "A later test found that the cells of amorphous Si₆₃H₂₇C₁₀ at 2.323 g/cm³ (a packing of 104) have partly unmixed. On average, Si is 90% of the atoms in a cell's richer half and 44% in the other, where a random mix would give about 70% and 56%. The means over the cells may therefore depend on their size, and needn't be a uniform film's. "}, "run_times": ["melt and quenches on learned NEPs in LAMMPS, and an anneal on PET-MAD-S 1.6, 6 runs (120 to 126 atoms): 5,907 to 6,972 s each on 4 vCPUs (AMD EPYC).", "r²SCAN+rVV10 relaxation in VASP, 6 runs (120 to 126 atoms): 700 to 1,447 s each on 16 vCPUs (AMD EPYC, Intel Xeon).", "r²SCAN response to a field in VASP, 3 runs (120 to 126 atoms): 1,119 to 2,568 s each on 16 vCPUs (AMD EPYC, Intel Xeon).", "r²SCAN+rVV10 force constants in VASP, 3 runs (120 to 126 atoms): 501 to 949 s each on 16 vCPUs (AMD EPYC, Intel Xeon).", "r²SCAN+rVV10 elastic constants in VASP, 6 runs (120 to 126 atoms): 840 to 1,413 s each on 16 vCPUs (AMD EPYC, Intel Xeon).", "HSE06 levels in VASP, 4 runs (120 to 126 atoms): 104 to 161 s each on 16 vCPUs (AMD EPYC).", "r²SCAN optical spectrum in VASP, 4 runs (120 to 126 atoms): 375 to 673 s each on 16 vCPUs (AMD EPYC).", "r²SCAN response to a field in VASP, with no result: 6,923 s on 16 vCPUs (AMD EPYC)."]}